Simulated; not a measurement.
{"formula": "Ag2AlSnSe4", "space_group": "I-4", "property": "magnetic ground state among collinear orders", "method": {"name": "r²SCAN+rVV10", "program": "dft", "known_error": "On metals with no moment on V to Ni or in an f shell in our tests, it told rightly whether a magnet has a net moment or is an antiferromagnet in 4 of 7, gave moments to 7 of 18 that have no magnetic order, and made weak magnets' moments several times too large. Its competing phases and elements may have used any of our builds. Put on one zero, their energies agreed within 0.13 meV per atom in nine of ten, but about one magnetic run in fifty ended in another state."}, "notes": ["The moments are spins alone, and a site's is that within a sphere whose radius is about 0.4 of its atom's shortest bond.", "The values with spin–orbit coupling rest on a further run, with no atom moved and the spins started along c. All the others leave it out.", "The polarisation is averaged over about 0.1 eV."], "caution": "Some of these results are doubtful; see the notes after them.", "values": {"magnetic_order": "ferromagnetic", "kind_of_order_is_decided_in_this_method": false, "net_moment_μB_per_formula_unit": 0.78, "magnetisation_T": 0.042, "site_moments_μB": {"Sn": 0.11, "Se": 0.09}, "spin_polarisation_at_fermi_level_percent": 26, "with_spin_orbit": {"net_spin_moment_μB_per_formula_unit": 0.79}, "without_it_on_the_same_k_points": {"net_spin_moment_μB_per_formula_unit": 0.8}, "list_of_orders": [{"order": "parallel spins", "energy_meV_per_magnetic_atom": 0}, {"order": "no moments", "energy_meV_per_magnetic_atom": 1.8}]}, "structure": {"cell": {"a": 6.056, "c": 11.731}, "sites": [["Ag", "2a", 0, 0, 0], ["Ag", "2c", 0, 0.5, 0.25], ["Al", "2b", 0, 0, 0.5], ["Sn", "2d", 0, 0.5, 0.75], ["Se", "8g", 0.225, 0.2389, 0.3858]], "relaxed_in": "r²SCAN+rVV10", "starting_structure": "a calculated one from the Alexandria database"}, "ground_state": {"method": "r²SCAN+rVV10", "program": "dft", "energy_above_hull_meV_per_atom": 106}, "notes_on_the_results": {"notes": ["By their coarse meshes of k-points, the list's energies can be several meV off.", "The magnetic order is undecided, since no order with opposed spins was tried. The values are for parallel spins. DFT often gives a metal weak moments that the real one lacks, so this one's may not be real.", "This is the lowest state found from two collinear starts. The list's distances and energies, per Sn or Se atom, are from rougher runs with fewer k-points, on the structure relaxed from parallel spins. With the two compared states relaxed and with the full k-points, the best other state lies 2.9 meV per Sn or Se atom higher.", "It isn't a half-metal: the majority spin has a gap of 1.27 eV, but the Fermi level lies 0.13 eV below it."]}}